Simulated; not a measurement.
{"formula": "BaZn2As2", "space_group": "Pnma", "property": "point defect", "of": {"defect": "Zn on Ba's site"}, "method": {"name": "HSE06 supercell at one k-point, with the atoms held where r²SCAN left them after a search in PBEsol, and corrected for its size", "program": "VASP 6.6.1, with our DFT code for the band gap and the permittivities, our DFT code for the step to the valence-band top, and pydefect 0.10.1 for the correction", "known_error": "This sort of defect wasn't checked systematically, but donors' levels deeper than 0.1 eV were 0.3 eV from measured ones on average, and anion vacancies' 0.5 eV. Any check of this hybrid's levels against measurement, here or in the notes, used r²SCAN's step from the supercell's highest filled level to the valence-band top. None was repeated with the hybrid's own step, which is used here. That step is calculated in our DFT code, and is taken to be the same in VASP."}, "notes": ["Charges from +2 to −2 were calculated, in a supercell of 60 atoms whose images lie 10.0 Å apart. There, at one mean-value k-point, away from Γ, VASP relaxed 18 defect structures with PBEsol, and then, with r²SCAN, the best at each charge that the defect held. A relaxation stops, often at its first step in the second functional, once it is predicted to gain under 4 meV more in the first or 8 meV in the second, and that gain is counted. One that runs out of steps may have up to 50 meV left. The size correction (after Kumagai and Oba) uses a static permittivity of 19 to 24 by axis, from our DFT code's perturbation theory with r²SCAN. That functional gives this crystal a direct gap of only 0.54 eV, so the permittivity is a rough one, from a coarse k-mesh that avoids the points of high symmetry.", "An electron that might trap itself beside it wasn't sought. Only the nearest neighbours are listed, so longer bonds may be left out."], "caution": "The crystal's structure or ground state is in some doubt; see the notes after the results.", "values": {"host_band_gap_eV": 0.78, "stable_charges": [0, -2], "transition_levels": [{"charges": "0/-2", "above_valence_band_eV": 0.35, "below_conduction_band_eV": 0.43}]}, "structure": {"cell": {"a": 10.032, "b": 4.246, "c": 10.874}, "sites": [["Ba", "4c", 0.247, 0.25, 0.3262], ["Zn", "4c", 0.048, 0.25, 0.6172], ["Zn", "4c", 0.099, 0.25, 0.0505], ["As", "4c", 0.3504, 0.25, 0.0399], ["As", "4c", 0.4788, 0.25, 0.6595]], "relaxed_in": "r²SCAN", "starting_structure": "a measured one from the Crystallography Open Database"}, "ground_state": {"method": "r²SCAN", "program": "our DFT code", "energy_above_hull_meV_per_atom": 0, "magnetic_order": "none"}, "notes_on_the_results": {"notes": ["VASP then ran HSE06 on three of the defect's structures and on the perfect cell, with the atoms held. Those are the states that were stable in r²SCAN or might become so, and the hybrid hasn't tested any other charge. The valence-band top is the perfect cell's highest level, moved by HSE06's own step from its k-point to the true top, and the gap of 0.8 eV is HSE06's by our DFT code. The step from the perfect cell's highest filled level to the valence-band top is 0.30 eV, by two HSE06 runs in our DFT code on r²SCAN's structures: the perfect supercell at its one k-point, and the crystal's own cell on a k-mesh. Having only one k-point shifts that level, usually downwards through the exact exchange, and counting the step from it cancels that error.", "As the Fermi level rises through the gap, the defect's charge goes from 0 to −2. (0/−2) lies 0.35 eV above the valence-band top and 0.43 eV below the conduction-band bottom. It takes more than one electron at once (negative U), and there the charge −1 lies 0.26 eV higher. No positive state was found to be stable in the gap.", "Counting from the valence-band top, the study from r²SCAN's energies, in the same gap, has (0/−2) at 0.30 eV.", "At a charge of 0, it has 3 As at 2.47 to 2.60 Å and 3 Zn at 2.59 to 3.76 Å, where Ba had 7 As at 3.28 to 3.60 Å and 9 Zn at 3.35 to 3.78 Å (of which 6 Zn are now 3.86 to 4.95 Å away and 4 As are now 3.76 to 4.92 Å away), and lies 1.7 Å off the site. At a charge of −2, it has 7 Zn at 2.49 to 3.62 Å and 4 As at 2.92 to 3.60 Å, where Ba had 7 As at 3.28 to 3.60 Å and 9 Zn at 3.35 to 3.78 Å (of which 2 Zn are now 4.03 Å away and 3 As are now 3.74 to 3.88 Å away), and lies 0.5 Å off the site, and one Zn atom has moved 1.3 Å towards the defect's site.", "The remaining notes are on the crystal's structure and ground state.", "Learned potentials relaxed some other structures of this formula and put them higher, and DFT didn't calculate them, so one may still be lower.", "At its size, the gap in r²SCAN is typically 20 to 40% too narrow, by our tests, and can be under half the real one."]}, "run_times": {"this_property": ["Our DFT code, r²SCAN single point (20 atoms, 24 k-points): 17 s on 4 vCPUs (Intel Xeon 6975P-C).", "Our DFT code, HSE06 single point (20 atoms, 32 k-points): 1.8 min on 32 vCPUs (AMD EPYC).", "Our DFT code, r²SCAN single point with band energies (20 atoms, 63 k-points, bands at 4 k-points): 18 s on 4 vCPUs (AMD EPYC 9R45).", "Our DFT code, r²SCAN DFPT permittivity and Born charges with their ground state (20 atoms, 20 k-points): 46 s on one H100 GPU.", "Our DFT code, r²SCAN DFPT Γ-point phonons with their ground state (20 atoms, 20 k-points): 24 min on 16 vCPUs (AMD EPYC).", "pydefect, finite-size charge corrections, 19 runs: 2 to 3 s each on 4 vCPUs, summing to 53 s.", "Our DFT code, HSE06 single point of the perfect supercell for the step to the valence-band top (60 atoms, 1 k-point): 16 s on 16 vCPUs (Intel Xeon).", "Our DFT code, HSE06 single point with band edges for the step to the valence-band top (20 atoms, 54 k-points): 23 s on 16 vCPUs (Intel Xeon).", "Its runs, timed or not, include those on the perfect crystal, and the semilocal search for the defect's structures."]}}